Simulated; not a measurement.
{"formula": "LaAuSnS", "space_group": "R-3m", "property": "plasma frequency and Fermi velocity", "method": {"name": "r²SCAN+rVV10", "program": "The DFT code and BoltzTraP2 26.3.1", "known_error": "In our tests on 28 metals, its plasma frequencies missed the measured ones by 13% in the median and were mostly too high, most of all in the magnets Fe and FeSn, at 1.7 and 2.6 times the measured."}, "notes": ["BoltzTraP2 interpolated the bands from 306 irreducible k-points. The sums over the Fermi surface are at 300 K, without spin–orbit coupling. The plasma frequency is Drude's, unscreened. All electrons are taken to have one mean free path λ, which isn't calculated. Correlations that make electrons heavier are left out."], "values": {"plasma_frequency_eV": 3.42, "rms_fermi_velocity_1e5_m_per_s": 7.15, "resistivity_times_mean_free_path_1e-16_ohm_m2": 31.6, "lowest_plasma_frequency_eV": 0.74, "highest_plasma_frequency_eV": 4.16, "resistivity_times_mean_free_path_along_best_axis_1e-16_ohm_m2": 21.4, "resistivity_times_mean_free_path_along_worst_axis_1e-16_ohm_m2": 624}, "structure": {"cell": {"a": 4.611, "c": 34.774}, "sites": [["La", "6c", 0, 0, 0.1118], ["Au", "6c", 0, 0, 0.3814], ["Sn", "6c", 0, 0, 0.2995], ["S", "6c", 0, 0, 0.1966]], "relaxed_in": "r²SCAN+rVV10", "starting_structure": "a calculated one from the Alexandria database"}, "ground_state": {"method": "r²SCAN+rVV10", "program": "dft", "energy_above_hull_meV_per_atom": 124, "magnetic_order": "none"}, "notes_on_the_results": {"notes": ["The plasma frequency is 4.16 eV in the ab plane and 0.74 along c, with a root mean square of 3.42. On their own k-mesh, these sums have 0.23 states per eV and atom at the Fermi level.", "The resistivity times λ is 21.4 × 10⁻¹⁶ Ω m² in the ab plane and 624 along c, with a harmonic mean of 31.6.", "The remaining notes are on the crystal's structure and ground state.", "Spin–orbit coupling takes the ground state's density of states at the Fermi level from 0.25 to 0.30 per eV per atom."]}, "run_times": {"this_property": ["r²SCAN+rVV10 single point with band energies, 5 runs (8 atoms, 338 k-points): from 4 s (bands at 49 k-points) to 40 s (bands at 320 k-points) on 16 vCPUs, summing to 92 s.", "BoltzTraP2, band interpolation and Boltzmann transport, 3 runs (8 atoms): from 4 s (5 bands, 49 irreducible k-points) to 6 s (6 bands, 306 irreducible k-points) on 4 vCPUs, summing to 15 s.", "Together these used 26 vCPU-minutes."]}}